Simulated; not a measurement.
{"formula": "Sr2CaTi3O9", "space_group": "P1", "property": "orbital make-up of the electronic states", "method": {"name": "r²SCAN, with Löwdin's projections of the states", "program": "our DFT code", "known_error": "In our tests on 61 crystals, our DFT code and VASP agreed within 0.05 eV on a centre and 1 point on a share nine times in ten, but another choice of orbitals often changes a share by 10 to 60% of itself, and typically moves a centre by 0.1 eV, or by 0.3 for an early metal's d and 0.7 for a metal's p."}, "notes": ["Our DFT code projects the states on free atoms' orbitals, made orthogonal by Löwdin's method, and our own script averages over energy, so counts and shares are approximate.", "A shell's centre is the mean energy of the middle 80% of its filled states, over all its element's atoms, and its marks are the means around their 10% and 90% points. Its count includes its share of the bonds, so a formally empty shell has one too.", "What a shell has below the lowest energy that is counted, as in the 2s bands of N, O and F, is left out, so its count can be short.", "Energies are from the valence-band top, and states are counted down to −12 eV. A shell may have gaps between its marks, so its centre is a mean and needn't be a level. Weight in a distant band can pull a mark far out, and the centre too.", "The shares of the highest filled and the lowest empty state are means over any states that are degenerate with them. Those within 0.3 eV can differ, since a flatter band nearby can outweigh that state.", "The rest of the states lies in shells that aren't named, such as most elements' outer s, or in no orbital, as between the atoms. Most metals' empty p shells aren't projected on, so their neighbours' counts and shares take in part of that weight.", "The empty d shells of Sr and Ca are projected on for the shares, and not for the counts.", "The d shells of Sr and Ca are wide enough to take in part of the neighbours' states, so their weight in the filled states can be too high.", "The remaining notes are on the crystal's structure and ground state.", "The gap in r²SCAN is typically 20 to 30% too narrow, by our tests."], "caution": "The crystal's structure or ground state is in some doubt; see the notes after the results.", "structure": {"cell": {"a": 5.504, "b": 9.497, "c": 13.463, "alpha": 89.61, "beta": 89.86, "gamma": 89.89}, "sites": [["Sr", "1a", 0, 0, 0], ["Sr", "1a", 0, 0.6653, 0.6675], ["Sr", "1a", 0.4987, 0.168, 0.169], ["Sr", "1a", 0.4994, 0.5019, 0.5006], ["Sr", "1a", 0.4984, 0.8313, 0.8352], ["Sr", "1a", 0.994, 0.673, 0.1739], ["Sr", "1a", 0.9946, 0.006, 0.5075], ["Sr", "1a", 0.9987, 0.3331, 0.3344], ["Ca", "1a", -0.0064, 0.3467, 0.8478], ["Ca", "1a", 0.4999, 0.5125, 0.0134], ["Ca", "1a", 0.5013, 0.8457, 0.3468], ["Ca", "1a", 0.5044, 0.1796, 0.6811], ["Ti", "1a", 0.0014, 0.0037, 0.2565], ["Ti", "1a", 0.0015, 0.6723, 0.4226], ["Ti", "1a", 0.0044, 0.0088, 0.7556], ["Ti", "1a", 0.0047, 0.3362, 0.592], ["Ti", "1a", 0.4955, 0.1763, 0.9212], ["Ti", "1a", 0.4966, 0.5076, 0.2557], ["Ti", "1a", 0.4969, 0.838, 0.0908], ["Ti", "1a", 0.4964, 0.1713, 0.4254], ["Ti", "1a", 0.496, 0.5009, 0.7584], ["Ti", "1a", 0.497, 0.841, 0.5904], ["Ti", "1a", 1.0004, 0.339, 0.0879], ["Ti", "1a", 1.0003, 0.6702, 0.9226], ["O", "1a", 0.2206, 0.2331, 0.9974], ["O", "1a", 0.2212, 0.5854, 0.8218], ["O", "1a", 0.2249, 0.5659, 0.3335], ["O", "1a", 0.2252, 0.9209, 0.1555], ["O", "1a", 0.2238, 0.2538, 0.4881], ["O", "1a", 0.2251, 0.8969, 0.6666], ["O", "1a", 0.2583, 0.0933, 0.3207], ["O", "1a", 0.2587, 0.7292, 0.5033], ["O", "1a", 0.2566, 0.3959, 0.1695], ["O", "1a", 0.2569, 0.7596, 0.9877], ["O", "1a", 0.2672, 0.0577, 0.8356], ["O", "1a", 0.268, 0.4257, 0.6517], ["O", "1a", 0.4284, 0.3245, 0.8258], ["O", "1a", 0.4529, 0.6593, 0.1601], ["O", "1a", 0.4547, 0.9919, 0.4933], ["O", "1a", 0.5373, 0.0055, 0.0043], ["O", "1a", 0.5356, 0.3372, 0.3379], ["O", "1a", 0.5386, 0.6683, 0.6723], ["O", "1a", 0.7182, 0.2842, -0.0061], ["O", "1a", 0.7187, 0.5627, 0.8547], ["O", "1a", 0.7203, 0.6119, 0.3306], ["O", "1a", 0.7198, 0.9017, 0.1857], ["O", "1a", 0.7187, 0.2365, 0.5206], ["O", "1a", 0.7191, 0.9468, 0.6652], ["O", "1a", 0.7566, 0.4339, 0.1648], ["O", "1a", 0.7565, 0.7407, 0.0117], ["O", "1a", 0.7588, 0.0757, 0.3451], ["O", "1a", 0.7583, 0.7672, 0.4993], ["O", "1a", 0.77, 0.1126, 0.8315], ["O", "1a", 0.7705, 0.4021, 0.687], ["O", "1a", 0.9554, 0.4974, 0.5005], ["O", "1a", 0.9535, 0.8312, 0.832], ["O", "1a", 0.9556, 0.1635, 0.1632], ["O", "1a", 1.0526, 0.5004, 0.0011], ["O", "1a", 1.0504, 0.835, 0.336], ["O", "1a", 1.0608, 0.1651, 0.6669]], "relaxed_in": "r²SCAN", "starting_structure": "a calculated one from the Alexandria database"}, "values": {"filled_shells": {"Ti 3d": {"electrons_per_atom": 2.0, "centre_eV": -3.19, "lower_mark_eV": -4.2, "upper_mark_eV": -1.5}, "O 2p": {"electrons_per_atom": 5.1, "centre_eV": -2.14, "lower_mark_eV": -3.9, "upper_mark_eV": -0.5}}, "shares_within_0.3_eV_of_the_valence_band_top_percent": {"O 2p": 96, "Sr 4d": 2, "Ca 3d": 1, "the rest": 1}, "shares_within_0.3_eV_of_the_conduction_band_bottom_percent": {"Ti 3d": 92, "O 2p": 5, "Sr 4d": 1, "Ca 3d": 1, "the rest": 1}, "shares_of_the_highest_filled_state_percent": {"O 2p": 96, "Sr 4d": 2, "Ca 3d": 1, "the rest": 1}, "shares_of_the_lowest_empty_state_percent": {"Ti 3d": 94, "Sr 4d": 3, "O 2p": 2, "Ca 3d": 1}}, "ground_state": {"method": "r²SCAN", "program": "our DFT code", "energy_above_hull_meV_per_atom": 12, "magnetic_order": "none"}, "notes_on_the_results": {"notes": ["The remaining notes are on the crystal's structure and ground state.", "The crystal's relaxation moved far from the starting structure."]}, "run_times": {"this_property": ["Our DFT code, r²SCAN single point with density of states, 2 runs (60 atoms, 45 k-points, 300-point k-mesh for the density of states): 12 to 31 min each on 16 vCPUs.", "Of these, the runs added for the analysis of the shells (methods run: r²SCAN) used 3.2 vCPU-hours.", "Of these, the runs added for the analysis of the band edges (methods run: r²SCAN) used 8.3 vCPU-hours.", "A calculation may also rest on runs that weren't added for it."]}}